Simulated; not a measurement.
{"material": "GaN with Ca on 16.7% of the cation sites and Si on 16.7% of the cation sites, as a (0001) film at +2% biaxial strain", "wanted": "its permittivity, stiffness and piezoelectric constants", "series": ["GaN with 8 X on cation sites and 8 Si on cation sites, in a cell of 48 formula units, as a film at +2% strain: the element X changes", "GaN with 8 Ca on cation sites and 8 X on cation sites, in a cell of 48 formula units, as a film at +2% strain: the element X changes", "GaN with n Ca on cation sites and n Si on cation sites, in a cell of 48 formula units, as a film at +2% strain: the number n changes", "GaN with 8 Ca on cation sites and 8 Si on cation sites, in a cell of 48 formula units, as a film: the strain changes"], "method": "Plane-wave PAW DFT in our DFT code, at 0 K, in a neutral periodic cell of 48 formula units, Ga32Ca8Si8N48, with a smooth cutoff centred at 570 eV (510 in HSE06). Structures were searched with the learned potential PET-MAD, and relaxed on the forces of r²SCAN+rVV10. The cations are in one fixed quasi-random arrangement. The film is a bulk cell with no surfaces, whose plane is held at this strain from the same composition's stress-free wurtzite phase (positive is tensile). Its height is free. Values in r²SCAN, PBEsol and LDA are each relaxed again in that functional, on its own lattice. Gaps are between the last filled and the first empty level on four k-points that include Γ, after a search for lower electronic states, and HSE06's are on the r²SCAN+rVV10 structures. Optical permittivities and Born charges are by perturbation theory, on k-points that our DFT code refines. The ions' harmonic response, the stiffness and the Berry phases are by finite differences on a shifted 2×2×2 k-mesh.", "definitions": "Permittivities are relative and at fixed strain, stiffnesses are at fixed field, and piezoelectric constants are the proper ones. All are those of one domain, with no part from moving walls, hopping defects or a change of phase. Axis 3 is c, from a cation to the anion that it bonds along c, and the tensors are averaged about it. d33f = e33/C33 and e31f = e31 − e33·C13/C33 are a clamped film's, kt² = e33²/(e33² + ε₀·ε33·C33), and the sound speed is the longitudinal one at open circuit. Stiffnesses are the slopes of the stress in the strained state, and C13 is that of σ3. The effective polar frequency is that at which one vibration with all the Born charges' strength would give the ions' part of the permittivity. The shifts are means along axis 3, for a field or a strain along it, and linearity is tested only there. Coordinations are Hoppe's effective ones.", "known_errors": ["Mean errors of r²SCAN+rVV10 against measurements at room temperature, with marks that were set beforehand: undoped wurtzites' stiffness, 5% on 15 values (mark 10%); undoped wurtzites' piezoelectric constants, 17% on 6 values (mark 20%); undoped wurtzites' static permittivity, 8% on 5 values (mark 15%); d33 in wurtzite alloys other than AlScN, 57% on 4 values (mark 30%), which misses; their gain in d33, 37% on 6 changes with doping (mark 50%); wurtzites' optical permittivity, 12% on 11 values (mark 10%) and 37% on 5 changes with doping (mark 50%), which misses.", "For GaN alone, the sizes were off by these amounts: static permittivity +0 to +1% (2 values); stiffness −2 to +5% (5 values); optical permittivity +1% (1 value).", "Most alloys' measured values are films' or resonators', and laboratories differ by up to about half, so that error may not all be the method's. Strained films, GaN's piezoelectric constants and hosts other than AlN, GaN and ZnO weren't checked against measurements.", "Against denser k-meshes, in three alloys, the semilocal permittivities, stiffnesses and e33 moved by 0.2% at most, and the shears' e by under 2%.", "In 8 polar cells VASP, along our DFT code's patterns of shifts, differed on average by 12.6% in the ions' part of ε33, 1.2% in e33 and 0.3% in C33.", "In 12 nitride alloys, the standard deviation between two or three quasi-random arrangements was 0 to 8% in e33, 1 to 12% in d33f and 0 to 5% in ε33."], "phases": {"wurtzite": {"static_permittivity_33": {"r²SCAN+rVV10": 11.85, "r²SCAN": 12.04, "PBEsol": 12.65, "LDA": 12.12}, "static_permittivity_11": {"r²SCAN+rVV10": 11.56, "r²SCAN": 11.61, "PBEsol": 12.2, "LDA": 11.79}, "optical_permittivity_33": {"r²SCAN+rVV10": 5.45, "r²SCAN": 5.43, "PBEsol": 5.98, "LDA": 5.81}, "optical_permittivity_11": {"r²SCAN+rVV10": 5.47, "r²SCAN": 5.45, "PBEsol": 5.97, "LDA": 5.81}, "e33_C_per_m2": {"r²SCAN+rVV10": 1.1, "r²SCAN": 0.99, "PBEsol": 1.13, "LDA": 1.24}, "e31_C_per_m2": {"r²SCAN+rVV10": -0.24, "r²SCAN": -0.21, "PBEsol": -0.24, "LDA": -0.27}, "e15_C_per_m2": {"r²SCAN+rVV10": -0.17, "r²SCAN": -0.15, "PBEsol": -0.17, "LDA": -0.2}, "d33f_pm_per_V": {"r²SCAN+rVV10": 4.15, "r²SCAN": 3.8, "PBEsol": 4.57, "LDA": 4.7}, "e31f_C_per_m2": {"r²SCAN+rVV10": -0.63, "r²SCAN": -0.55, "PBEsol": -0.65, "LDA": -0.73}, "thickness_coupling_kt2_percent": {"r²SCAN+rVV10": 4.2, "r²SCAN": 3.4, "PBEsol": 4.4, "LDA": 5.2}, "C33_GPa": {"r²SCAN+rVV10": 265, "r²SCAN": 260, "PBEsol": 247, "LDA": 265}, "C11_GPa": {"r²SCAN+rVV10": 248, "r²SCAN": 245, "PBEsol": 235, "LDA": 251}, "C12_GPa": {"r²SCAN+rVV10": 99, "r²SCAN": 95, "PBEsol": 93, "LDA": 101}, "C13_GPa": {"r²SCAN+rVV10": 94, "r²SCAN": 90, "PBEsol": 90, "LDA": 98}, "C44_GPa": {"r²SCAN+rVV10": 82, "r²SCAN": 82, "PBEsol": 78, "LDA": 81}, "sound_speed_along_c_km_per_s": {"r²SCAN+rVV10": 7.48, "r²SCAN": 7.41, "PBEsol": 7.25, "LDA": 7.43}, "gap_eV": {"r²SCAN+rVV10": 1.66, "r²SCAN": 1.65, "PBEsol": 1.25, "LDA": 1.45, "HSE06": 2.51}, "lattice_constants_A": {"r²SCAN+rVV10": [3.298, 5.133], "r²SCAN": [3.306, 5.146], "PBEsol": [3.302, 5.138], "LDA": [3.272, 5.089]}, "what_explains_them_in_r²SCAN+rVV10": {"c_over_a": 1.556, "mean_u": 0.386, "least_and_most_buckling_of_a_column_A": [0.19, 0.79], "volume_per_cation_site_A3": 24.17, "density_g_per_cm3": 4.935, "by_element": {"Ga": {"coordination": 3.8, "bond_A": 1.96, "bader_charge_e": 1.64, "born_charge_11_33_e": [2.7, 2.77], "shift_against_N_pm_per_MV_per_cm": 0.32, "shift_against_N_pm_per_percent_of_strain": 0.78}, "Ca": {"coordination": 4.1, "bond_A": 2.284, "bader_charge_e": 1.46, "born_charge_11_33_e": [2.19, 2.29], "shift_against_N_pm_per_MV_per_cm": 0.4, "shift_against_N_pm_per_percent_of_strain": 2.36}, "Si": {"coordination": 3.8, "bond_A": 1.786, "bader_charge_e": 3.11, "born_charge_11_33_e": [3.19, 3.19], "shift_against_N_pm_per_MV_per_cm": 0.19, "shift_against_N_pm_per_percent_of_strain": 0.54}, "N": {"coordination": 3.3, "bond_A": 1.918, "bader_charge_e": -1.85, "born_charge_11_33_e": [-2.7, -2.76]}}, "mean_stress_in_the_plane_GPa": 6.2, "effective_polar_frequency_11_33_per_cm": [477, 475], "ions'_part_of_the_permittivity_33": {"linear": 6.4, "between fields of ±1 MV/cm": 6.4}, "with_the_ions_clamped": {"e33_C_per_m2": -0.66, "C33_GPa": 390}, "ions'_part_of_e33_C_per_m2": {"linear": 1.76, "between strains of ±0.5%": 1.76}}}}, "changes": {"from": "GaN with Ca on 16.7% of the cation sites and Si on 16.7% of the cation sites, as a (0001) film at 0% biaxial strain", "the wurtzite phase's static permittivity along c": {"r²SCAN+rVV10": -0.05, "r²SCAN": -0.18, "PBEsol": 0.06, "LDA": 0.12, "methods_agree_on_the_sign": "no"}, "the wurtzite phase's e33, in C/m²": {"r²SCAN+rVV10": 0.36, "r²SCAN": 0.4, "PBEsol": 0.37, "LDA": 0.34, "methods_agree_on_the_sign": "yes"}, "the wurtzite phase's d33 with its plane clamped, in pm/V": {"r²SCAN+rVV10": 1.59, "r²SCAN": 1.73, "PBEsol": 1.77, "LDA": 1.64, "methods_agree_on_the_sign": "yes"}, "the wurtzite phase's thickness coupling kt², in %": {"r²SCAN+rVV10": 2.4, "r²SCAN": 2.3, "PBEsol": 2.5, "LDA": 2.7, "methods_agree_on_the_sign": "yes"}, "the wurtzite phase's C33, in GPa": {"r²SCAN+rVV10": -24, "r²SCAN": -22, "PBEsol": -26, "LDA": -28, "methods_agree_on_the_sign": "yes"}}, "r²SCAN+rVV10_structure_of_the_wurtzite_phase": {"cell_A": [[9.894, 0.0, 0.0], [0.0, 11.424, 0.0], [0.0, 0.0, 10.266]], "fractional_positions": {"Ga": "0.9978 0.9952 0.0013; 0.1750 0.2460 0.0005; 0.0053 0.1569 0.2505; 0.0004 0.9947 0.5010; 0.1664 0.2573 0.5021; 0.9996 0.1687 0.7501; 0.1612 0.4202 0.7431; 0.9844 0.6644 0.2493; 0.1641 0.9087 0.2486; 0.0020 0.4992 0.5014; 0.0002 0.6622 0.7479; 0.1548 0.9034 0.7509; 0.3345 0.1605 0.2534; 0.4986 0.4229 0.2547; 0.5012 0.2568 0.4986; 0.3295 0.5040 0.0126; 0.4949 0.7327 0.0046; 0.5103 0.9182 0.2535; 0.5330 0.7588 0.5004; 0.5098 0.9047 0.7570; 0.8393 0.2597 0.9998; 0.6691 0.1711 0.2524; 0.6713 0.0063 0.5065; 0.8376 0.2480 0.4988; 0.6690 0.1801 0.7481; 0.8405 0.4171 0.7460; 0.6677 0.4952 0.0070; 0.8254 0.9171 0.2587; 0.6686 0.5006 0.4986; 0.8376 0.7529 0.5086; 0.6757 0.6617 0.7488; 0.8380 0.9265 0.7497", "Ca": "0.1609 0.4085 0.2344; 0.3263 0.9905 0.9864; 0.3303 0.9897 0.4909; 0.3369 0.1623 0.7380; 0.5035 0.4278 0.7552; 0.3334 0.6899 0.7423; 0.6576 0.0194 0.9858; 0.8271 0.7529 0.9822", "Si": "0.9993 0.4984 0.0014; 0.1656 0.7320 0.0058; 0.1456 0.7437 0.4930; 0.5002 0.2672 0.0115; 0.3337 0.6607 0.2577; 0.3174 0.5004 0.5028; 0.8308 0.4209 0.2488; 0.6684 0.6640 0.2589", "N": "0.9957 0.9901 0.1933; 0.1679 0.2183 0.1839; 0.0029 0.1636 0.4393; 0.1712 0.4260 0.4509; 0.0066 0.0045 0.6888; 0.1450 0.2627 0.6885; 0.0059 0.1672 0.9428; 0.1526 0.4207 0.9627; 0.9624 0.5049 0.1741; 0.1745 0.7324 0.1856; 0.0001 0.6638 0.4387; 0.1393 0.8835 0.4316; 0.9985 0.5020 0.6898; 0.1339 0.7522 0.6593; 0.0293 0.6420 0.9476; 0.1387 0.8716 0.9454; 0.3357 0.9888 0.2206; 0.5043 0.2562 0.1901; 0.3335 0.1890 0.4402; 0.4828 0.4368 0.4463; 0.3301 0.9627 0.7192; 0.5214 0.2519 0.6756; 0.3582 0.1964 0.9580; 0.4947 0.4169 0.9827; 0.3483 0.5202 0.2016; 0.5021 0.7286 0.2116; 0.3011 0.6586 0.4325; 0.5300 0.9091 0.4369; 0.3116 0.5031 0.6682; 0.5361 0.7523 0.6774; 0.3165 0.6647 0.9645; 0.5087 0.8823 0.9423; 0.6710 0.0069 0.2060; 0.8348 0.2719 0.1937; 0.6713 0.1735 0.4392; 0.8385 0.4177 0.4219; 0.6686 0.0082 0.6993; 0.8385 0.2532 0.6897; 0.6570 0.2191 0.9419; 0.8511 0.4283 0.9417; 0.6792 0.5065 0.2072; 0.8108 0.7446 0.2102; 0.6761 0.6613 0.4296; 0.8344 0.9166 0.4506; 0.6977 0.5084 0.6777; 0.8391 0.7524 0.7027; 0.6397 0.6414 0.9331; 0.8446 0.9370 0.9294"}}, "run_times": ["one phase's search with PET-MAD, and its r²SCAN+rVV10 relaxations in our DFT code, 2 runs (96 atoms): 204 to 275 s each on 8 vCPUs (AMD EPYC).", "one phase's r²SCAN+rVV10 relaxations in our DFT code as a clamped film, with starts and steps from PET-MAD (96 atoms): 170 s on 8 vCPUs (Intel Xeon).", "r²SCAN+rVV10 relaxations and responses to fields and strains, for 1 phase, in our DFT code (96 atoms): 3,685 s on 16 vCPUs (Intel Xeon).", "the phases relaxed again in r²SCAN, in our DFT code, with steps from PET-MAD (96 atoms): 177 s on 8 vCPUs (AMD EPYC).", "r²SCAN relaxations and responses to fields and strains, for 1 phase, in our DFT code (96 atoms): 80 s on one H100.", "the phases relaxed again in PBEsol, in our DFT code, with steps from PET-MAD (96 atoms): 180 s on 8 vCPUs (Intel Xeon).", "PBEsol relaxations and responses to fields and strains, for 1 phase, in our DFT code (96 atoms): 71 s on one H100.", "the phases relaxed again in LDA, in our DFT code, with steps from PET-MAD (96 atoms): 179 s on 8 vCPUs (Intel Xeon).", "LDA relaxations and responses to fields and strains, for 1 phase, in our DFT code (96 atoms): 64 s on one H100.", "HSE06 single points in our DFT code, with a search for lower electronic states (96 atoms): 12 s on one H100."]}